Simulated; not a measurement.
{"formula": "Pu7O12", "space_group": "R-3", "property": "magnetic ground state among collinear orders", "method": {"name": "r²SCAN+U (U = 1 eV on Pu)", "program": "dft", "known_error": "Our tests don't give its error for the magnetic order of a compound of Np or Pu, and it can choose the wrong order, or give one to a crystal that really has none."}, "notes": ["The moments are spins alone, and a site's is that within a sphere whose radius is about 0.4 of its atom's shortest bond.", "A label such as Pu1 counts that element's sites, in the structure's order.", "The values with spin–orbit coupling rest on a further run, with no atom moved and the spins started along c. All the others leave it out. A small change in an actinide's spin doesn't show that the coupling matters little.", "The polarisation is averaged over about 0.1 eV.", "The moments on plutonium are the spins alone, without the orbital moment, which opposes the spin and is usually as large or larger. The real moments on plutonium, and their order, may be quite different, or they may vanish."], "caution": "Some of these results are doubtful; see the notes after them.", "structure": {"cell": {"a": 10.243, "c": 9.539}, "sites": [["Pu", "3a", 0, 0, 0], ["Pu", "18f", 0.0472, 0.2545, 0.6539], ["O", "18f", 0.0367, 0.2242, 0.4011], ["O", "18f", 0.041, 0.2143, 0.8956]], "relaxed_in": "r²SCAN+U (U = 1 eV on Pu)", "starting_structure": "a guess, made by putting other elements into another crystal's structure, and relaxing or resizing it with learned potentials"}, "values": {"magnetic_order": "ferromagnetic", "kind_of_order_is_decided_in_this_method": true, "net_moment_μB_per_formula_unit": 32.0, "magnetisation_T": 1.29, "site_moments_μB": {"Pu1": 3.73, "Pu2": [4.14, 4.08], "O1": -0.05, "O2": -0.05}, "spin_polarisation_at_fermi_level_percent": 100, "whole_band_gap_of_the_insulating_spin_eV": 4.23, "with_spin_orbit": {"sizes_of_spin_moments_μB": {"Pu": {"from": 3.57, "to": 3.97}}, "net_spin_moment_μB_per_formula_unit": 30.96}, "without_it_on_the_same_k_points": {"sizes_of_spin_moments_μB": {"Pu": {"from": 3.73, "to": 4.14}}, "net_spin_moment_μB_per_formula_unit": 32.0}, "list_of_orders": [{"order": "parallel spins", "energy_meV_per_magnetic_atom": 0}, {"order": "spins opposed in 2/9 of the Pu2–Pu2 pairs at 3.74 Å and 1/3 of the Pu1–Pu2 pairs at 3.75 Å", "energy_meV_per_magnetic_atom": 8.6}, {"order": "spins opposed in none of the Pu2–Pu2 pairs at 3.74 Å and all of the Pu1–Pu2 pairs at 3.75 Å", "energy_meV_per_magnetic_atom": 9.4}, {"order": "spins opposed in all of the Pu2–Pu2 pairs at 3.74 Å and half of the Pu1–Pu2 pairs at 3.75 Å", "energy_meV_per_magnetic_atom": 23}]}, "ground_state": {"method": "r²SCAN+U", "program": "dft", "energy_above_hull_meV_per_atom": 3}, "notes_on_the_results": {"notes": ["By their coarse meshes of k-points, the list's energies can be several meV off.", "This is the lowest state found from 14 collinear starts. The list's distances and energies, per Pu, are from rougher runs with fewer k-points, on the structure relaxed from parallel spins. With the two compared states relaxed and with the full k-points, the best other state (spins opposed in none of the Pu2–Pu2 pairs at 3.74 Å and all of Pu1–Pu2 at 3.75 Å) lies 7.4 meV per Pu higher. The list leaves out further states, from +12.7 up.", "An order of the f orbitals shifts atoms by up to 0.02 Å, which is averaged out in the structure that is given. Before that averaging, half of Pu2 has 7 O at 2.30 to 2.53 Å and half has 7 O at 2.30 to 2.60 Å.", "The electrons with a U may settle in several states, and this is the lowest that a search found in this cell. The orbitals with a U have less symmetry than the starting structure, and the atoms were free to follow.", "It is a half-metal, with its gap in the minority spin.", "The crystal comes out as a metal with its U, which suits insulators: a U favours moments, and an order of charges or orbitals that would open a gap can be missed."]}}